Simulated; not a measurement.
{"formula": "Hf3Fe2Ir", "space_group": "P4/mmm", "property": "orbital make-up of the electronic states", "method": {"name": "r²SCAN, with Löwdin's projections of the states", "program": "our DFT code", "known_error": "In our tests on 61 crystals, our DFT code and VASP agreed within 0.05 eV on a centre and 1 point on a share nine times in ten, but another choice of orbitals often changes a share by 10 to 60% of itself, and typically moves a centre by 0.1 eV, or by 0.3 for an early metal's d and 0.7 for a metal's p."}, "notes": ["Our DFT code projects the states on free atoms' orbitals, made orthogonal by Löwdin's method, and our own script averages over energy, so counts and shares are approximate.", "A shell's centre is the mean energy of the middle 80% of its filled states, over all its element's atoms, and its marks are the means around their 10% and 90% points. Its count includes its share of the bonds, so a formally empty shell has one too.", "Energies are from the Fermi level, and states are counted down to −12 eV, or −17 for Hf 5d. A shell may have gaps between its marks, so its centre is a mean and needn't be a level. Weight in a distant band can pull a mark far out, and the centre too.", "Densities of states are of both spins, and are converged to about 5%, except beside narrow peaks and in dips. Those at the Fermi level are averaged over about 0.1 eV, so beside a steep edge they take in its tail.", "The rest of the states lies in shells that aren't named, such as most elements' outer s, or in no orbital, as between the atoms. Most metals' empty p shells aren't projected on, so their neighbours' counts and shares take in part of that weight.", "These states are calculated without spin–orbit coupling, which would split Hf 5d and Ir 5d.", "The remaining notes are on the crystal's structure and ground state.", "r²SCAN puts the magnetic metals Cr, Fe and Co too low in energy beside many of their compounds, so one that has been made can seem unstable, most of all where that element is among its competing phases.", "r²SCAN can give a metal moments that are too large, or that the real one lacks, and can choose the wrong order."], "structure": {"cell": {"a": 3.172, "c": 9.668}, "sites": [["Hf", "1a", 0, 0, 0], ["Hf", "2g", 0, 0, 0.3224], ["Fe", "2h", 0.5, 0.5, 0.1676], ["Ir", "1d", 0.5, 0.5, 0.5]], "relaxed_in": "r²SCAN", "starting_structure": "a calculated one from the Alexandria database"}, "values": {"filled_shells": {"Hf 5d": {"electrons_per_atom": 3.1, "centre_eV": -2.67, "lower_mark_eV": -4.9, "upper_mark_eV": -0.9}, "Fe 3d": {"electrons_per_atom": 6.9, "centre_eV": -1.63, "lower_mark_eV": -3.1, "upper_mark_eV": -0.6}, "Ir 5d": {"electrons_per_atom": 8.0, "centre_eV": -3.66, "lower_mark_eV": -5.2, "upper_mark_eV": -1.8}}, "states_at_the_fermi_level_per_eV_per_atom": 0.4, "mean_states_per_eV_per_atom_in_ranges_from_the_fermi_level": {"−1.5 to 0 eV": 1.11, "−0.3 to 0 eV": 0.51, "0 to 0.3 eV": 0.5, "0 to 1.5 eV": 0.66}, "shares_at_the_fermi_level_percent": {"Hf 5d": 35, "Fe 3d": 34, "Ir 5d": 11, "the rest": 19}, "states_at_the_fermi_level_per_eV_per_atom_of_its_element": {"Hf 5d": 0.28, "Fe 3d": 0.42, "Ir 5d": 0.27}}, "ground_state": {"method": "r²SCAN", "program": "our DFT code", "energy_above_hull_meV_per_atom": 85, "magnetic_order": "ferromagnetic"}, "notes_on_the_results": {"notes": ["Within 1.5 eV of the Fermi level the density of states, per eV and atom and averaged over about 0.1 eV, is highest (1.83) at −1.25 eV. Within 1.5 eV of the Fermi level it is lowest (0.40) at +0.05 eV."]}, "run_times": {"this_property": ["Our DFT code, r²SCAN single point with density of states (6 atoms, 484 k-points, 3,087-point k-mesh for the density of states, spin-polarised): 38 s on 16 vCPUs (AMD EPYC)."]}}